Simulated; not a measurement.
{"formula": "Fe2Pd9Zn", "space_group": "P4/mmm", "property": "orbital make-up of the electronic states", "method": {"name": "r²SCAN, with Löwdin's projections of the states", "program": "our DFT code", "known_error": "In our tests on 61 crystals, our DFT code and VASP agreed within 0.05 eV on a centre and 1 point on a share nine times in ten, but another choice of orbitals often changes a share by 10 to 60% of itself, and typically moves a centre by 0.1 eV, or by 0.3 for an early metal's d and 0.7 for a metal's p."}, "notes": ["Our DFT code projects the states on free atoms' orbitals, made orthogonal by Löwdin's method, and our own script averages over energy, so counts and shares are approximate.", "A shell's centre is the mean energy of the middle 80% of its filled states, over all its element's atoms, and its marks are the means around their 10% and 90% points. Its count includes its share of the bonds, so a formally empty shell has one too.", "In our tests against measurement (in arXiv:1505.05245 and arXiv:2007.11150), r²SCAN put the d states of Zn and Cd 1.6 to 3.2 eV too high.", "Energies are from the Fermi level, and states are counted down to −12 eV, or −17 for Zn 3d. A shell may have gaps between its marks, so its centre is a mean and needn't be a level. Weight in a distant band can pull a mark far out, and the centre too.", "Densities of states are of both spins, and are converged to about 5%, except beside narrow peaks and in dips. Those at the Fermi level are averaged over about 0.1 eV, so beside a steep edge they take in its tail.", "The rest of the states lies in shells that aren't named, such as most elements' outer s, or in no orbital, as between the atoms. Most metals' empty p shells aren't projected on, so their neighbours' counts and shares take in part of that weight.", "The remaining notes are on the crystal's structure and ground state.", "r²SCAN puts the magnetic metals Cr, Fe and Co too low in energy beside many of their compounds, so one that has been made can seem unstable, most of all where that element is among its competing phases.", "r²SCAN can give a metal moments that are too large, or that the real one lacks, and can choose the wrong order."], "structure": {"cell": {"a": 3.865, "c": 11.587}, "sites": [["Fe", "2g", 0, 0, 0.3302], ["Pd", "1c", 0.5, 0.5, 0], ["Pd", "2e", 0, 0.5, 0.5], ["Pd", "2h", 0.5, 0.5, 0.335], ["Pd", "4i", 0, 0.5, 0.1695], ["Zn", "1a", 0, 0, 0]], "relaxed_in": "r²SCAN", "starting_structure": "a calculated one from the Alexandria database"}, "values": {"filled_shells": {"Fe 3d": {"electrons_per_atom": 6.3, "centre_eV": -3.98, "lower_mark_eV": -5.4, "upper_mark_eV": -1.2}, "Pd 4d": {"electrons_per_atom": 9.4, "centre_eV": -2.83, "lower_mark_eV": -4.9, "upper_mark_eV": -0.9}, "Zn 3d": {"electrons_per_atom": 10.0, "centre_eV": -6.97, "lower_mark_eV": -7.1, "upper_mark_eV": -6.3}}, "states_at_the_fermi_level_per_eV_per_atom": 0.7, "mean_states_per_eV_per_atom_in_ranges_from_the_fermi_level": {"−1.5 to 0 eV": 1.2, "−0.3 to 0 eV": 0.85, "0 to 0.3 eV": 0.48, "0 to 1.5 eV": 0.67}, "shares_at_the_fermi_level_percent": {"Pd 4d": 74, "Fe 3d": 11, "the rest": 15}, "states_at_the_fermi_level_per_eV_per_atom_of_its_element": {"Fe 3d": 0.46, "Pd 4d": 0.69, "Zn 3d": 0.01}}, "ground_state": {"method": "r²SCAN", "program": "our DFT code", "energy_above_hull_meV_per_atom": 23, "magnetic_order": "ferromagnetic"}, "notes_on_the_results": {"notes": ["Within 1.5 eV of the Fermi level the density of states, per eV and atom and averaged over about 0.1 eV, is highest (2.51) at the lower end of that range. Within 1.5 eV of the Fermi level it is lowest (0.31) at the upper end of that range."]}, "run_times": {"this_property": ["Our DFT code, r²SCAN single point with density of states (12 atoms, 243 k-points, 1,734-point k-mesh for the density of states, spin-polarised): 48 s on 16 vCPUs (AMD EPYC)."]}}